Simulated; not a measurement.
{"material": "amorphous SiO₂/largely crystalline HfO₂ with an oxide layer of Pa", "family": "dipole layers between amorphous silica and largely crystalline hafnia", "design": {"dopant": "Pa", "codopant": null, "share": 50}, "added_cations_1e14_per_cm2": {"Pa": 7.26}, "method": "Learned potentials made this structure. NEP89 quenched the two films, and PET-MAD relaxed them, and then, with every mass set to 25 u, melted the middle of the stack at 5000 K, held it at 3200 K for 4.5 ps, cooled it to 1400 K in 9 ps and then to 100 K, and relaxed it. r²SCAN at 500 eV (PAW, Γ point, dipole correction) then relaxed it for up to 12 steps, towards 0.12 eV/Å. Atoms tagged 0 stayed where the potentials put them, and those tagged 2 moved as one body. The undoped stacks' and crystalline oxides' values were calculated beforehand in the DFT code, with the same PAW files. A threshold shift is the vacuum step of a blank, which is the same stack with a layer of HfO₂, less this stack's.", "check_against_measurements": "This method missed its check: for six elements, differences between mean shifts were 0.32 V off, where 0.25 was allowed and predicting no change gives 0.44. That supports a large change's direction, and not its size. The other quantities are unchecked. No measured shift was compared for Pa.", "limits": "There is no silicon channel, gate metal or fixed charge, and the layer was put at the interface by hand. The potentials have no explicit long-range electrostatics. PET-MAD's energies favour large dipoles more than r²SCAN's do, so it probably exaggerates differences between layers. The slab's free faces can set its gap. The melt's height is fixed by an assumed volume for each oxide, which the added thickness mostly repeats.", "note": "This is one small glass. Its step scatters from glass to glass by 0.6 to 1.2 V, depending on the layer, so only the mean of many is a prediction. A state's shares are as the DFT code divides it among the atoms, and another division would give other shares.", "zero_of_the_shifts": "The blank only adds HfO₂ to HfO₂, which should shift nothing, yet its vacuum step lies 0.26 ± 0.05 V from that of the stack with no layer, for an unknown cause. So the zero of these shifts is unsure by about that much, and those from the blank were mostly more negative than the measured ones.", "threshold_shift_of_all_cells_V": {"mean": -0.263, "standard_error": 0.056, "cells": 127, "mean_from_the_stack_with_no_layer": 0.001}, "r2SCAN": {"vacuum_step_hafnia_less_silica_eV": -0.918, "slab_gap_eV": 2.901, "highest_filled_state_shares": {"Si": 0.0, "O": 0.94, "Hf": 0.06, "Pa": 0.0}, "lowest_empty_state_shares": {"Si": 0.0, "O": 0.09, "Hf": 0.01, "Pa": 0.9}, "threshold_shift_V": -0.349, "largest_force_left_eV_per_angstrom": 0.07, "dopants": {"Pa": {"effective_coordination_number": 5.27, "oxygen_bond_angstrom": 2.152, "share_of_its_oxygens_on_Si": 0.38, "share_of_its_oxygens_on_Hf": 0.38}}, "Si_O_Si_bridges": 41, "oxygens_on_one_Si": 14, "O_O_bonds": 0}, "structure_from_the_learned_potentials": {"cell_angstrom": [10.5, 10.5, 30.0], "elements": "Si O Si O O O O O O Si O O Si O O O Si O O O Si O O O Si O O O O O Si O Si Si Si Si Si Si O O O O O Si Si O O O Si O O Si O Si Si O O Si O Si O O O O Si O O O O O Si O O O O Hf O O O O Hf O O Hf O Hf Hf O O O O O Hf O Hf O Hf O Hf Hf Hf O Hf O Hf O Hf O Hf O O Hf O O Hf O Hf O O O O O O Hf Hf Hf Hf O O O O Hf O O O O O O O O O Hf O O O Pa O O O O O O O Pa O Pa O Pa O Pa Pa O O O Pa O Pa O O O O O", "tags": "1101011001111011100000001111101011110001110010010010100110011011100100011222211212221212111121121112121222112221121122111211122112222222111122121111111111111111111111111111", "positions_angstrom": [[6.793, 1.423, 12.03], [5.621, 7.268, 15.502], [9.562, 9.841, 6.671], [0.866, 6.453, 10.832], [8.583, 8.67, 6.063], [6.808, 2.43, 13.318], [3.116, 2.289, 11.773], [3.155, 3.699, 8.226], [9.185, 4.072, 5.966], [2.257, 5.845, 11.308], [3.23, 0.404, 10.052], [10.234, 8.577, 11.959], [7.965, 7.465, 9.735], [2.905, 9.26, 7.958], [4.078, 8.566, 10.359], [5.848, 3.879, 9.899], [2.908, 9.389, 9.57], [1.441, 1.63, 7.661], [7.373, 2.01, 6.145], [2.531, 6.176, 7.676], [7.741, 3.559, 6.597], [5.068, 5.57, 7.955], [2.299, 7.861, 5.735], [6.284, 1.317, 8.417], [3.691, 0.804, 11.57], [1.338, 3.064, 9.946], [9.562, 7.694, 9.523], [5.361, 6.478, 10.818], [8.376, 7.085, 13.857], [8.574, 0.166, 7.687], [4.502, 7.584, 11.578], [7.752, 3.458, 8.252], [1.726, 10.279, 17.218], [6.783, 2.66, 9.291], [6.32, 5.192, 10.795], [4.912, 8.349, 14.53], [7.122, 0.737, 7.16], [2.515, 6.272, 6.058], [0.587, 4.054, 7.681], [2.606, 1.427, 19.082], [6.25, 4.693, 12.335], [3.202, 5.477, 10.051], [2.121, 0.061, 5.757], [1.067, 1.28, 6.092], [5.934, 3.79, 13.661], [4.037, 5.784, 5.581], [10.129, 0.573, 5.758], [1.455, 8.887, 10.062], [3.575, 5.255, 8.51], [0.416, 9.106, 7.182], [5.817, 1.442, 18.986], [7.108, 8.424, 6.761], [4.414, 3.38, 14.074], [5.492, 5.781, 6.395], [1.964, 9.177, 6.632], [7.53, 8.337, 11.031], [5.296, 8.146, 12.9], [1.657, 3.068, 8.398], [7.347, 8.009, 8.321], [1.728, 3.037, 11.499], [7.648, 5.874, 10.107], [6.373, 9.893, 6.602], [0.403, 2.364, 12.101], [1.951, 4.512, 12.155], [0.254, 7.93, 10.577], [0.985, 2.749, 5.383], [1.237, 5.369, 5.51], [7.42, 2.064, 10.664], [6.233, 7.219, 6.129], [6.572, 4.59, 6.069], [0.334, 4.105, 6.08], [7.541, 3.324, 17.18], [0.609, 0.856, 17.764], [2.334, 8.12, 22.796], [0.571, 3.186, 24.611], [4.083, 7.006, 23.083], [5.828, 5.599, 22.597], [0.574, 1.456, 20.815], [0.387, 9.377, 20.38], [7.587, 0.379, 24.548], [5.755, 0.028, 20.476], [4.079, 3.19, 24.61], [0.577, 0.377, 24.554], [4.076, 1.755, 23.085], [3.049, 0.277, 16.432], [0.583, 7.003, 23.09], [9.216, 0.113, 17.021], [7.574, 3.189, 24.607], [7.581, 6.599, 21.003], [4.169, 6.82, 20.928], [7.426, 9.435, 20.472], [8.011, 6.008, 16.737], [9.325, 4.339, 24.184], [3.307, 8.269, 14.686], [7.51, 2.707, 19.191], [2.321, 0.343, 22.599], [9.078, 10.456, 20.524], [9.427, 1.816, 15.88], [0.464, 7.667, 19.103], [2.324, 4.338, 24.185], [2.141, 0.058, 20.474], [5.826, 2.87, 22.789], [9.333, 5.23, 20.552], [4.075, 5.63, 24.551], [0.572, 1.752, 23.082], [4.089, 8.438, 24.611], [5.933, 5.521, 20.458], [9.589, 8.845, 17.974], [5.828, 4.34, 24.179], [7.582, 8.439, 24.609], [5.833, 8.123, 22.788], [3.984, 7.982, 19.208], [0.594, 6.716, 20.971], [9.326, 5.599, 22.604], [2.394, 5.329, 20.512], [7.209, 0.488, 16.78], [9.336, 9.591, 24.18], [9.336, 8.12, 22.796], [4.19, 1.524, 21.003], [2.349, 6.775, 19.06], [8.769, 0.981, 18.82], [0.587, 8.436, 24.617], [2.174, 9.277, 18.481], [4.196, 2.822, 19.371], [0.923, 2.729, 19.072], [7.578, 1.755, 23.078], [5.835, 9.588, 24.18], [0.898, 3.532, 17.031], [0.564, 6.669, 17.017], [5.83, 0.346, 22.597], [7.574, 5.631, 24.556], [7.582, 7.006, 23.084], [4.079, 0.379, 24.553], [2.324, 2.867, 22.799], [9.331, 0.346, 22.593], [2.319, 5.594, 22.601], [9.514, 6.315, 18.975], [7.55, 1.475, 20.974], [8.65, 9.267, 15.369], [10.37, 10.493, 13.69], [0.577, 5.628, 24.561], [2.334, 9.588, 24.185], [5.451, 6.654, 18.672], [9.325, 2.873, 22.791], [2.551, 3.954, 18.923], [2.894, 3.381, 15.677], [5.476, 9.819, 14.899], [2.975, 10.311, 12.635], [5.311, 0.839, 11.742], [4.33, 2.524, 17.066], [0.541, 7.528, 14.307], [7.586, 4.138, 20.603], [7.901, 0.362, 12.537], [9.929, 2.046, 13.883], [0.805, 9.53, 16.075], [8.233, 8.804, 13.035], [5.147, 9.485, 18.39], [1.585, 9.159, 13.822], [4.177, 4.284, 20.809], [5.235, 0.433, 16.773], [9.639, 7.542, 16.015], [6.548, 4.522, 14.948], [3.922, 9.452, 20.632], [3.85, 5.12, 16.3], [9.365, 4.115, 16.674], [1.596, 2.241, 14.624], [5.925, 5.509, 16.731], [5.816, 4.087, 18.858], [9.705, 4.054, 14.581], [0.686, 4.176, 20.592], [3.089, 6.96, 12.168], [9.453, 3.532, 18.899]]}, "structure_after_r2SCAN": {"cell_angstrom": [10.5, 10.5, 30.0], "elements": "Si O Si O O O O O O Si O O Si O O O Si O O O Si O O O Si O O O O O Si O Si Si Si Si Si Si O O O O O Si Si O O O Si O O Si O Si Si O O Si O Si O O O O Si O O O O O Si O O O O Hf O O O O Hf O O Hf O Hf Hf O O O O O Hf O Hf O Hf O Hf Hf Hf O Hf O Hf O Hf O Hf O O Hf O O Hf O Hf O O O O O O Hf Hf Hf Hf O O O O Hf O O O O O O O O O Hf O O O Pa O O O O O O O Pa O Pa O Pa O Pa Pa O O O Pa O Pa O O O O O", "tags": "1101011001111011100000001111101011110001110010010010100110011011100100011222211212221212111121121112121222112221121122111211122112222222111122121111111111111111111111111111", "positions_angstrom": [[6.865, 1.353, 11.939], [5.737, 6.845, 15.409], [9.562, 9.841, 6.671], [0.822, 6.474, 10.957], [8.583, 8.67, 6.063], [6.682, 2.374, 13.166], [3.214, 2.234, 11.755], [3.155, 3.699, 8.226], [9.185, 4.072, 5.966], [2.246, 5.856, 11.313], [3.243, 0.374, 10.015], [10.173, 8.642, 11.987], [7.989, 7.466, 9.711], [2.905, 9.26, 7.958], [4.151, 8.535, 10.304], [5.893, 3.82, 9.942], [2.935, 9.352, 9.568], [1.441, 1.63, 7.661], [7.373, 2.01, 6.145], [2.531, 6.176, 7.676], [7.741, 3.559, 6.597], [5.068, 5.57, 7.955], [2.299, 7.861, 5.735], [6.284, 1.317, 8.417], [3.792, 0.752, 11.503], [1.381, 3.029, 9.959], [9.589, 7.721, 9.53], [5.347, 6.372, 10.7], [8.522, 7.026, 13.754], [8.574, 0.166, 7.687], [4.575, 7.513, 11.49], [7.752, 3.458, 8.252], [1.982, 9.727, 17.138], [6.824, 2.627, 9.29], [6.399, 5.165, 10.76], [5.121, 8.013, 14.48], [7.122, 0.737, 7.16], [2.515, 6.272, 6.058], [0.587, 4.054, 7.681], [2.84, 0.868, 19.13], [6.425, 4.772, 12.331], [3.139, 5.515, 10.022], [2.121, 0.061, 5.757], [1.067, 1.28, 6.092], [6.004, 3.797, 13.576], [4.037, 5.784, 5.581], [10.129, 0.573, 5.758], [1.506, 8.85, 10.147], [3.575, 5.255, 8.51], [0.416, 9.106, 7.182], [6.031, 0.936, 18.886], [7.108, 8.424, 6.761], [4.454, 3.616, 14.002], [5.492, 5.781, 6.395], [1.964, 9.177, 6.632], [7.5, 8.324, 10.991], [5.459, 7.914, 12.822], [1.657, 3.068, 8.398], [7.347, 8.009, 8.321], [1.826, 3.013, 11.501], [7.704, 5.866, 10.058], [6.373, 9.893, 6.602], [0.525, 2.37, 12.178], [2.049, 4.495, 12.134], [0.235, 7.955, 10.638], [0.985, 2.749, 5.383], [1.237, 5.369, 5.51], [7.541, 2.003, 10.608], [6.233, 7.219, 6.129], [6.572, 4.59, 6.069], [0.334, 4.105, 6.08], [7.836, 3.387, 17.278], [0.882, 0.322, 17.678], [2.564, 7.555, 22.734], [0.801, 2.622, 24.549], [4.313, 6.442, 23.02], [6.059, 5.035, 22.535], [0.768, 0.856, 20.774], [0.541, 8.802, 20.219], [7.817, -0.185, 24.486], [5.976, -0.489, 20.403], [4.309, 2.626, 24.547], [0.808, -0.187, 24.491], [4.307, 1.191, 23.022], [3.365, -0.276, 16.482], [0.813, 6.439, 23.027], [9.441, -0.211, 16.907], [7.805, 2.625, 24.545], [7.854, 6.026, 20.922], [4.376, 6.284, 20.835], [7.636, 8.896, 20.401], [8.406, 5.844, 16.5], [9.556, 3.774, 24.122], [3.525, 8.118, 14.608], [7.73, 2.226, 19.074], [2.552, -0.222, 22.537], [9.266, 9.936, 20.472], [9.698, 1.605, 15.994], [0.658, 7.114, 18.937], [2.555, 3.774, 24.122], [2.3, -0.556, 20.422], [6.057, 2.306, 22.727], [9.582, 4.613, 20.529], [4.306, 5.066, 24.488], [0.803, 1.188, 23.02], [4.319, 7.874, 24.549], [6.171, 4.986, 20.418], [9.858, 8.334, 17.69], [6.058, 3.776, 24.116], [7.813, 7.874, 24.546], [6.064, 7.558, 22.725], [4.22, 7.458, 19.126], [0.776, 6.174, 20.85], [9.556, 5.034, 22.541], [2.624, 4.816, 20.455], [7.443, 0.3, 16.695], [9.566, 9.027, 24.118], [9.567, 7.556, 22.733], [4.513, 1.001, 20.962], [2.55, 6.251, 18.956], [8.977, 0.44, 18.756], [0.818, 7.871, 24.554], [2.362, 8.696, 18.389], [4.434, 2.318, 19.4], [1.187, 2.164, 19.082], [7.808, 1.19, 23.016], [6.066, 9.024, 24.117], [1.193, 3.122, 17.155], [0.657, 6.058, 16.772], [6.06, -0.218, 22.535], [7.804, 5.067, 24.494], [7.813, 6.442, 23.021], [4.31, -0.185, 24.49], [2.554, 2.302, 22.737], [9.562, -0.219, 22.53], [2.549, 5.03, 22.539], [9.806, 5.581, 18.821], [7.757, 0.942, 20.89], [8.958, 9.133, 15.17], [10.896, 10.522, 13.78], [0.807, 5.063, 24.499], [2.564, 9.024, 24.122], [5.792, 6.202, 18.658], [9.555, 2.309, 22.728], [2.81, 3.418, 18.929], [3.14, 3.302, 15.771], [5.904, 9.391, 14.843], [3.2, 10.189, 12.576], [5.418, 0.73, 11.555], [4.553, 2.071, 16.866], [0.824, 7.224, 14.03], [7.807, 3.574, 20.55], [7.958, 0.323, 12.558], [10.271, 1.986, 14.052], [1.149, 9.022, 15.908], [8.105, 8.758, 13.019], [5.379, 8.993, 18.328], [1.813, 8.941, 13.647], [4.39, 3.756, 20.828], [5.475, 0.013, 16.771], [9.91, 7.259, 15.665], [6.781, 4.265, 14.905], [4.117, 8.911, 20.548], [4.217, 4.816, 16.593], [9.82, 4.067, 16.953], [1.938, 2.178, 14.661], [6.336, 5.176, 16.725], [5.993, 3.561, 18.866], [10.124, 3.95, 14.812], [0.957, 3.606, 20.605], [3.13, 6.988, 12.117], [9.718, 2.922, 18.961]]}, "run_times": ["melt and quench of 2 cells with the learned potential PET-MAD, 64 runs (172 atoms): 2,159 to 5,336 s each on 4 vCPUs (AMD EPYC, Intel Xeon).", "r²SCAN relaxation, 128 runs (172 atoms): 265 to 5,356 s each on 16 vCPUs (AMD EPYC, Intel Xeon).", "HSE06 single point, 4 runs (172 atoms): 489 to 1,378 s each on 16 vCPUs (AMD EPYC, Intel Xeon)."]}